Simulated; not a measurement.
{"formula": "Ca2P2O7", "space_group": "P2_1/c", "property": "band gap under pressure", "method": {"name": "r²SCAN, from cells of slightly less and more volume with the shape and atoms relaxed, at 0 K", "program": "dft", "known_error": "In our tests of r²SCAN on nine mostly stiff crystals without moments, the gap's dE/d ln V was on average 1.0 eV from the measured one and its dE/dP 7 meV per GPa, though a soft crystal's error per GPa can be many times that."}, "notes": ["The remaining notes are on the crystal's structure and ground state.", "A real form can lie above another if it is made at high pressure or temperature. DFT can also misrank two forms, as r²SCAN puts rutile above anatase, and hcp Co above bcc.", "The gap in r²SCAN is typically 20 to 30% too narrow, by our tests."], "caution": "Some of these results are doubtful; see the notes after them.", "structure": {"cell": {"a": 5.332, "b": 8.487, "c": 13.751, "beta": 112.95}, "sites": [["Ca", "4e", 0.0204, 0.1859, 0.2643], ["Ca", "4e", 0.3514, 0.1123, 0.5904], ["P", "4e", 0.2996, 0.7353, 0.027], ["P", "4e", 0.4062, 0.5119, 0.6807], ["O", "4e", 0.0746, 0.6579, 0.0522], ["O", "4e", 0.2471, 0.7411, 0.911], ["O", "4e", 0.2503, 0.5994, 0.7358], ["O", "4e", 0.2874, 0.0313, 0.7571], ["O", "4e", 0.3104, 0.1567, 0.163], ["O", "4e", 0.3336, 0.5855, 0.5653], ["O", "4e", 0.432, 0.1456, 0.4153]], "relaxed_in": "r²SCAN", "starting_structure": "a calculated one from the Materials Project"}, "values": {"gap_slope_with_pressure_meV_per_GPa": 36.5, "gap_slope_with_log_volume_eV": -2.36, "least_direct_gap_slope_with_log_volume_eV": -2.16, "hydrostatic_bulk_modulus_GPa": 64.8}, "ground_state": {"method": "r²SCAN", "program": "dft", "energy_above_hull_meV_per_atom": 6, "band_gap_eV": 6.32, "magnetic_order": "none"}, "notes_on_the_results": {"notes": ["With 2% less and more volume (steps of 0.02 in ln V), and the shape and atoms relaxed, the pressure changes by +1.43 and −1.16 GPa, which is a bulk modulus of 64.8 GPa. Each 1% of volume changes a by 0.45%, b by 0.15% and c by 0.59%, and the angles too.", "The r²SCAN gap changes by +47 meV when squeezed and by −47 meV when stretched, so dE/d ln V is −2.36 eV and dE/dP is 36.5 meV per GPa.", "The least direct gap changes by +44 meV when squeezed and by −42 meV when stretched, so its dE/d ln V is −2.16 eV and its dE/dP is 33.3 meV per GPa.", "In this method a strain lowers the structure's energy, so it is mechanically unstable, and these results are for it with its symmetry kept.", "The remaining notes are on the crystal's structure and ground state.", "The crystal lies 6 meV per atom above another structure of this formula, in space group P4_1."]}, "run_times": {"this_property": ["r²SCAN relaxation in a fixed cell, 9 runs (44 atoms, 72 k-points): from 28 s (2 steps) to 91 s (7 steps) on 16 vCPUs (AMD EPYC), summing to 9.8 min.", "r²SCAN single point with band energies, 3 runs (44 atoms, 24 k-points, bands at 34 k-points): 21 to 25 s each on 16 vCPUs (AMD EPYC), summing to 68 s.", "Together these used 2.9 vCPU-hours."]}}